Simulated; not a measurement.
{"formula": "ScF3", "space_group": "R-3c", "property": "infrared spectrum", "method": {"name": "r²SCAN, from the harmonic vibrations at Γ and the Born charges", "program": "dft", "known_error": "In our tests of r²SCAN on 200 measured infrared and Raman lines of 41 crystals, half of the frequencies were within 1.6% and nine in ten within 7%, soft ones worst, but no intensity was compared with a measurement."}, "notes": ["By symmetry, the optical modes are A1g + 3Eg, seen in Raman spectra alone; 2A2u + 4Eu, seen in infrared spectra alone; and 2A1u + 2A2g, seen in neither.", "Only a few kinds of bond are examined in naming a mode's motion, so it may also stretch others.", "The lines are at their harmonic, transverse frequencies. Stability away from Γ wasn't calculated. Intensities are areas, averaged over directions and for a mole of the formula as it's written. A relative one has the largest as 100, and is null where symmetry forbids the line. Brackets give the direction of the field that is absorbed. Only the main shares of the kinetic energy are given.", "The remaining notes are on the crystal's structure and ground state.", "The gap of a halide in r²SCAN is typically 25 to 35% too narrow, by our tests."], "structure": {"cell": {"a": 5.622, "c": 13.968}, "sites": [["Sc", "6b", 0, 0, 0], ["F", "18e", 0.4516, 0, 0.25]], "relaxed_in": "r²SCAN", "starting_structure": "a calculated one from the Materials Project"}, "values": {"infrared_active_lines": 6, "strongest_line_cm-1": 464, "its_intensity_km_per_mol": 1045, "total_intensity_km_per_mol": 2114, "highest_polar_longitudinal_frequency_cm-1": 671, "lines": [{"frequency_cm-1": 46, "symmetry": "Eg", "relative_intensity": null, "raman_active": true, "kinetic_energy": "F 100%"}, {"frequency_cm-1": 91, "symmetry": "A1g", "relative_intensity": null, "raman_active": true, "kinetic_energy": "F 100%"}, {"frequency_cm-1": 136, "symmetry": "Eu (⊥ c)", "relative_intensity": 0, "raman_active": false, "kinetic_energy": "F 99%"}, {"frequency_cm-1": 143, "symmetry": "A1u", "relative_intensity": null, "raman_active": false, "kinetic_energy": "F 98%"}, {"frequency_cm-1": 197, "symmetry": "A2u (∥ c)", "relative_intensity": 16, "raman_active": false, "kinetic_energy": "F 64%, Sc 36%"}, {"frequency_cm-1": 199, "symmetry": "Eu (⊥ c)", "relative_intensity": 31, "raman_active": false, "kinetic_energy": "F 61%, Sc 39%"}, {"frequency_cm-1": 243, "symmetry": "A2g", "relative_intensity": null, "raman_active": false, "kinetic_energy": "F 100%"}, {"frequency_cm-1": 250, "symmetry": "Eg", "relative_intensity": null, "raman_active": true, "kinetic_energy": "F 100%"}, {"frequency_cm-1": 395, "symmetry": "Eu (⊥ c)", "relative_intensity": 3, "raman_active": false, "kinetic_energy": "Sc 97%"}, {"frequency_cm-1": 397, "symmetry": "A1u", "relative_intensity": null, "raman_active": false, "kinetic_energy": "Sc 98%"}, {"frequency_cm-1": 461, "symmetry": "Eg", "relative_intensity": null, "raman_active": true, "kinetic_energy": "F 100%", "motion": "stretches Sc–F"}, {"frequency_cm-1": 463, "symmetry": "A2u (∥ c)", "relative_intensity": 52, "raman_active": false, "kinetic_energy": "F 81%, Sc 19%", "motion": "stretches Sc–F"}, {"frequency_cm-1": 464, "symmetry": "Eu (⊥ c)", "relative_intensity": 100, "raman_active": false, "kinetic_energy": "F 81%, Sc 19%", "motion": "stretches Sc–F"}, {"frequency_cm-1": 637, "symmetry": "A2g", "relative_intensity": null, "raman_active": false, "kinetic_energy": "F 100%", "motion": "stretches Sc–F"}]}, "ground_state": {"method": "r²SCAN", "program": "dft", "energy_above_hull_meV_per_atom": 0, "magnetic_order": "none"}, "notes_on_the_results": {"notes": ["The Born charges, as means over directions and each element's atoms, are 3.88 for Sc and −1.29 for F. A line's dipole needn't follow from the mean Born charges, since their principal values run from −2.54 to −0.66 for F."]}, "run_times": {"this_property": ["r²SCAN DFPT Γ-point phonons, permittivity and Born charges with their ground state (8 atoms, 4×4×4 k-mesh, further k-points of its own for the field's response): 36 s on 4 vCPUs (Intel Xeon)."]}}